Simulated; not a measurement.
{"formula": "Sc8Cu2Au", "space_group": "C2/m", "property": "Bader charges", "method": {"name": "r²SCAN, with Bader's analysis of the density", "program": "our DFT code", "known_error": "In our tests on over 100 crystals, our DFT code's and VASP's mean charges of an element differed by 0.01 e in the median, and by about 0.3 e at most, in perchlorates, where our DFT code's match a calculation with all the electrons."}, "notes": ["A Bader charge is not an oxidation state: in a salt it's usually smaller, and in an alloy it also counts how the atoms share the space.", "Our own script averages the atoms' charges, and gives any maximum of the density on a bond between two like atoms of a non-metal or metalloid to those atoms.", "The values leave out spin–orbit coupling."], "caution": "Some of these results are doubtful; see the notes after them.", "structure": {"cell": {"a": 17.535, "b": 3.307, "c": 8.21, "beta": 102.87}, "sites": [["Sc", "4i", 0.1194, 0, 0.4788], ["Sc", "4i", 0.1951, 0, 0.8552], ["Sc", "4i", 0.3709, 0, 0.8521], ["Sc", "4i", 0.4657, 0, 0.2704], ["Cu", "4i", 0.2544, 0, 0.374], ["Au", "2a", 0, 0, 0]], "relaxed_in": "r²SCAN", "starting_structure": "a calculated one from the Alexandria database"}, "values": {"mean_charges_e": null}, "ground_state": {"method": "r²SCAN", "program": "our DFT code", "energy_above_hull_meV_per_atom": 118, "magnetic_order": "antiferromagnetic", "kind_of_order_is_decided_in_this_method": false}, "notes_on_the_results": {"notes": ["A run for this analysis departs from the ground state's: a moment differs by 0.48 μB. So one of the two isn't converged, or they are in different states. For that reason its figures, which follow, don't count as the crystal's values.", "Bader charges, in e, as each element's mean: Cu −1.63 and Au −2.50.", "The density has maxima away from the nuclei, whose 0.93 electrons per formula unit belong to no atom.", "Some are so faint that a small change of the density could remove them. Sc has +0.84 e with them and about +0.72 without, so its charge is not settled.", "The atoms' regions have mean volumes, in Å³, of: Sc 17.5, Cu 25.1 and Au 34.7. They leave out 3% of the cell, where the density is under 0.001 electrons per bohr³ or belongs to no atom.", "The remaining notes are on the crystal's structure and ground state.", "The magnetic order is undecided, since the lowest states are too close to rank with confidence. DFT often gives a metal weak moments that the real one lacks, so this one's may not be real."]}, "run_times": {"this_property": ["Our DFT code, r²SCAN single point with Bader charges (11 atoms, 400 k-points, spin-polarised): 20 min on 16 vCPUs (Intel Xeon)."]}}